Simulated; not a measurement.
{"formula": "Ba3FeIr2O9", "space_group": "P6_3/mmc", "property": "magnetic ground state among collinear orders", "method": {"name": "r²SCAN+U (U = 2.5 eV on Fe)", "program": "The DFT code, and the DFT code for spin–orbit coupling, in r²SCAN's locally collinear form", "known_error": "On oxides and halides with a U in our tests, it told rightly whether a magnet has a net moment or is an antiferromagnet in 158 of 184, missed measured ordered moments by 0.3 μB on average, and gave an order to 10 of 11 that really have none. Its competing phases and elements may have used any of our builds. Put on one zero, their energies agreed within 0.13 meV per atom in nine of ten, but about one magnetic run in fifty ended in another state."}, "notes": ["The moments are spins alone, and a site's is that within a sphere whose radius is about 0.4 of its atom's shortest bond. That holds only a third to three quarters of a 4d or 5d ion's spin.", "A label such as O1 counts that element's sites, in the structure's order.", "The values with spin–orbit coupling rest on a further run, with no atom moved and the spins started along c. All the others leave it out.", "The magnetic orders were compared without spin–orbit coupling, which is strong on Ir, and can change which is lowest."], "caution": "Some of these results are doubtful; see the notes after them.", "values": {"magnetic_order": "ferromagnetic", "kind_of_order_is_decided_in_this_method": true, "net_moment_μB_per_formula_unit": 8.0, "magnetisation_T": 0.46, "site_moments_μB": {"Fe": 3.93, "Ir": 0.71, "O1": 0.13, "O2": 0.22}, "spin_polarisation_at_fermi_level_percent": -99, "whole_band_gap_of_the_insulating_spin_eV": 2.75, "with_spin_orbit": {"sizes_of_spin_moments_μB": {"Fe": 3.93, "Ir": 0.63, "O": {"from": 0.1, "to": 0.21}}, "net_spin_moment_μB_per_formula_unit": 7.61}, "without_it_on_the_same_k_points": {"sizes_of_spin_moments_μB": {"Fe": 3.93, "Ir": 0.72, "O": {"from": 0.13, "to": 0.22}}, "net_spin_moment_μB_per_formula_unit": 8.0}, "list_of_orders": [{"order": "parallel spins", "energy_meV_per_magnetic_atom": 0}, {"order": "spins opposed in none of the Ir–Ir pairs at 2.67 Å, 1/3 of the Fe–Ir pairs at 3.99 Å and 1/3 of the Ir–Ir pairs at 5.56 Å", "energy_meV_per_magnetic_atom": 13.6}, {"order": "spins opposed in none of the Ir–Ir pairs at 2.67 Å, 1/3 of the Fe–Ir pairs at 3.99 Å and 2/3 of the Ir–Ir pairs at 5.56 Å", "energy_meV_per_magnetic_atom": 14.6}, {"order": "Fe opposed to Ir (spins opposed in none of the Ir–Ir pairs at 2.67 Å, all of the Fe–Ir pairs at 3.99 Å and none of the Ir–Ir pairs at 5.56 Å)", "energy_meV_per_magnetic_atom": 39}]}, "structure": {"cell": {"a": 5.74, "c": 14.268}, "sites": [["Ba", "2b", 0, 0, 0.25], ["Ba", "4f", "1/3", "2/3", 0.0871], ["Fe", "2a", 0, 0, 0], ["Ir", "4f", "1/3", "2/3", 0.6563], ["O", "6h", 0.514, 0.028, 0.25], ["O", "12k", 0.1681, 0.3362, 0.58]], "relaxed_in": "r²SCAN+U (U = 2.5 eV on Fe)", "starting_structure": "a guess, made by putting other elements into another crystal's structure, and relaxing or resizing it with learned potentials"}, "ground_state": {"method": "r²SCAN+U", "program": "The DFT code, and the DFT code for spin–orbit coupling, in r²SCAN's locally collinear form", "energy_above_hull_meV_per_atom": 0}, "notes_on_the_results": {"notes": ["By their coarse meshes of k-points, the list's energies can be several meV off.", "The polarisation is averaged over about 0.1 eV, and is negative since it favours the minority spin.", "The pairs that O bridges at over 140° are Fe–O–Ir at 3.99 Å (179°).", "This is the lowest state found from 15 collinear starts. The list's distances and energies, per Fe or Ir atom, are from rougher runs with fewer k-points, on the structure relaxed from parallel spins. With the two compared states relaxed and with the full k-points, the best other state (spins opposed in none of the Ir–Ir pairs at 2.67 Å, 1/3 of Fe–Ir at 3.99 Å and 2/3 of Ir–Ir at 5.56 Å) lies 13.3 meV per Fe or Ir atom higher. The list leaves out further states, from +23 up.", "The Ir ions lie on a symmetry axis and, by a rough count from the net moment, may have their d level partly filled. Uniform strains that split it led to no clearly lower state, but no run started from a Jahn–Teller distortion that alternates from ion to ion. So r²SCAN+U could have missed a gap that needs such a distortion, or an order of the orbitals or charges.", "The electrons with a U may settle in several states, and this is the lowest that a search found in this cell.", "It is a half-metal, with its gap in the majority spin.", "The crystal comes out as a metal with its U, which suits insulators: a U favours moments, and an order of charges or orbitals that would open a gap can be missed.", "Spin–orbit coupling takes the ground state's density of states at the Fermi level from 0.23 to 0.32 per eV per atom.", "That build's U acts on slightly different orbitals, and its runs started from the ground state's moments, but not from its filling of the orbitals. Of the runs with and without the coupling, the DFT code warned, as it usually does for a metal with a U, that a state with another order of spins, orbitals or charges may be lower and have a gap.", "With spin–orbit coupling, Ir's spin density can point many ways within each atom, and r²SCAN has no unique form for that. The run with it takes the locally collinear form, which follows the spin's direction at each point. The gap and Ir's spin can depend strongly on that choice, and on the code. The projected form, which is the DFT code's default and takes only the spin along one axis, tends to give narrower gaps, and the multicollinear form wider ones. None is known to be the most accurate.", "The integral of the spin density's size, whatever its direction, is 7.72 μB per formula unit with the coupling and 8.11 without it."]}}